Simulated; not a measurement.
{"formula": "Sr2ZrVO6", "space_group": "P-1", "property": "effective masses", "method": {"name": "r²SCAN+U without spin–orbit coupling or phonons, as the bare bands' conductivity masses, averaged over each edge's carriers at 300 K", "program": "The DFT code and BoltzTraP2 26.3.1"}, "notes": ["A carrier's mass is the harmonic mean over directions.", "The distance to the next band is the least at one k-point, among the states within 0.1 eV of the edge.", "The moments are held in their order, which a real crystal may have lost at 300 K. Another order, even of nearly the same energy, can halve or double a heavy mass.", "Values are capped at 50 mₑ. A heavier mass is only rough, and the interpolation's noise can make it far too light.", "These masses can depend strongly on the U, and with the same U two codes differed by a quarter in one of our tests. Real carriers in such a crystal may hop as small polarons, which are left out.", "The remaining notes are on the crystal's structure and ground state.", "The crystal's structure is within 0.1 Å of space group C2/m.", "r²SCAN+U can choose the wrong magnetic order, or give one to a crystal that really has none.", "A U can give moments to a compound with one d electron that really has none, as it does the metal SrVO₃, and VO₂, whose ions really pair.", "With a U, an order of the d orbitals can distort a crystal far more than it really does."], "caution": "Some of these results are doubtful; see the notes after them.", "structure": {"cell": {"a": 5.59, "b": 5.599, "c": 5.637, "alpha": 119.17, "beta": 119.09, "gamma": 91.09}, "sites": [["Sr", "2i", 0.2512, 0.7506, 0.5016], ["Zr", "1a", 0, 0, 0], ["V", "1e", 0.5, 0.5, 0], ["O", "2i", 0.2234, 0.3024, 0.9963], ["O", "2i", 0.2581, 0.2577, 0.5115], ["O", "2i", 0.2957, 0.7832, 0.9998]], "relaxed_in": "r²SCAN+U (U = 1 eV on V)", "starting_structure": "a calculated one from the Materials Project"}, "values": {"electron_mass_mₑ": 1.2, "electron_masses_by_direction_mₑ": {"at 5° from [110]": 0.77, "at 5° from the normal to the ab plane": 0.78, "along [1−10]": "over 50"}, "electron_density_of_states_mass_mₑ": 2.0, "effective_density_of_conduction_states_at_300_K_per_cm3": 7.3e+19, "distance_to_the_next_conduction_band_of_its_spin_eV": 0.11, "hole_mass_mₑ": 8.8, "hole_masses_by_direction_mₑ": {"at 2° from the normal to the ab plane": 4.8, "at 2° from [1−10]": 7.8, "along [110]": "over 50"}, "hole_density_of_states_mass_mₑ": 19, "effective_density_of_valence_states_at_300_K_per_cm3": 2.2e+21, "distance_to_the_next_valence_band_of_its_spin_eV": 1.22}, "ground_state": {"method": "r²SCAN+U", "program": "dft", "energy_above_hull_meV_per_atom": 21, "magnetic_order": "antiferromagnetic"}, "notes_on_the_results": {"notes": ["Electrons: 0.77 mₑ at 5° from [110], 0.78 at 5° from the normal to the ab plane and 75 along [1−10], with a harmonic mean of 1.16. Their density-of-states mass, with all bands and valleys, is 2.05 mₑ. At the edge's own wavevector, the next band of its spin lies 0.20 eV higher. Among the states within 0.1 eV of the edge, that vertical distance falls to about 0.11 eV.", "Holes: 4.83 mₑ at 2° from the normal to the ab plane, 7.75 at 2° from [1−10] and 220 along [110], with a harmonic mean of 8.81. Their density-of-states mass, with all bands and valleys, is 19.5 mₑ. At the edge's own wavevector, the next band of its spin lies 1.56 eV lower. Among the states within 0.1 eV of the edge, that vertical distance falls to about 1.22 eV.", "HSE06 puts a band edge in another valley, so the masses may differ from these.", "The gap of these bands, 0.90 eV, is well under HSE06's, 2.37, but HSE06 can overstate the gaps of such compounds, so either may be the nearer.", "The magnetic cell is twice as large as the crystal's primitive cell. That folds the bands, so the next band can be the same one, brought from another wavevector.", "The remaining notes are on the crystal's structure and ground state.", "The crystal's relaxation began in space group Fm-3m with 10 atoms in the primitive cell, and didn't keep that symmetry."], "on_the_method": {"known_error": "We have no test on magnets or on bands as narrow as its holes', whose masses depend strongly on the functional and the U, and whose real carriers often hop as small polarons."}}, "run_times": {"this_property": ["r²SCAN+U single point with band energies, 6 runs (20 atoms, 192 k-points, spin-polarised): from 36 s (bands at 1 k-point) to 85 s (bands at 307 k-points) on 16 vCPUs (AMD EPYC), summing to 5.9 min.", "BoltzTraP2, band interpolation and Boltzmann transport (20 atoms, 6 bands, 642 irreducible k-points): 11 s on 4 vCPUs (AMD EPYC).", "Together these used 95 vCPU-minutes."]}}